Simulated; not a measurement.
{"formula": "GeNb2O6", "space_group": "C2/c", "property": "band gap under pressure", "method": {"name": "r²SCAN, from cells of slightly less and more volume with the shape and atoms relaxed, at 0 K", "program": "dft", "known_error": "In our tests of r²SCAN on nine mostly stiff crystals without moments, the gap's dE/d ln V was on average 1.0 eV from the measured one and its dE/dP 7 meV per GPa, though a soft crystal's error per GPa can be many times that."}, "notes": ["The remaining notes are on the crystal's structure and ground state.", "The gap in r²SCAN is typically 20 to 30% too narrow, by our tests."], "caution": "Some of these results are doubtful; see the notes after them.", "values": {"gap_slope_with_pressure_meV_per_GPa": -12.2, "gap_slope_with_log_volume_eV": 1.33, "least_direct_gap_slope_with_log_volume_eV": 1.26, "hydrostatic_bulk_modulus_GPa": 108}, "structure": {"cell": {"a": 16.8, "b": 4.887, "c": 5.552, "beta": 90.51}, "sites": [["Ge", "4e", 0, 0.1832, 0.25], ["Nb", "8f", 0.1682, 0.2432, 0.6785], ["O", "8f", 0.0685, 0.0801, 0.6006], ["O", "8f", 0.142, 0.4567, 0.9356], ["O", "8f", 0.2183, 0.0633, 0.3496]], "relaxed_in": "r²SCAN", "starting_structure": "a calculated one from the Open Quantum Materials Database"}, "ground_state": {"method": "r²SCAN", "program": "dft", "energy_above_hull_meV_per_atom": 23, "band_gap_eV": 2.11, "magnetic_order": "none"}, "notes_on_the_results": {"notes": ["With 2% less and more volume (steps of 0.02 in ln V), and the shape and atoms relaxed, the pressure changes by +2.24 and −2.10 GPa, which is a bulk modulus of 108 GPa. Each 1% of volume changes a by 0.36%, b by 0.24% and c by 0.41%, and the angles too.", "The r²SCAN gap changes by −28 meV when squeezed and by +25 meV when stretched, so dE/d ln V is 1.33 eV and dE/dP is −12.2 meV per GPa.", "The least direct gap changes by −24 meV when squeezed and by +26 meV when stretched, so its dE/d ln V is 1.26 eV and its dE/dP is −11.6 meV per GPa.", "Its elastic constants didn't settle whether the structure is mechanically stable, and these results are for it with its symmetry kept.", "The remaining notes are on the crystal's structure and ground state.", "Another structure of this formula, one built by analogy with a form of SnNb₂O₆, in space group Cc, lies 6 meV per atom below the crystal."]}, "run_times": {"this_property": ["r²SCAN relaxation in a fixed cell, 9 runs (18 atoms, 192 k-points): from 15 s (2 steps) to 30 s (7 steps) on 16 vCPUs (AMD EPYC), summing to 3.2 min.", "r²SCAN single point with band energies, 3 runs (18 atoms, 36 k-points, bands at 51 k-points): 8 s each on 16 vCPUs (AMD EPYC), summing to 24 s.", "Together these used 58 vCPU-minutes."]}}